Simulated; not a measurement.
{"formula": "Cr3B4", "space_group": "Immm", "property": "relaxed structure and ground state", "method": {"name": "BEEF-vdW", "program": "VASP 6.6.1", "in_general": "The crystal is relaxed with density functional theory in VASP, a plane-wave PAW code, using BEEF-vdW, a nonlocal van der Waals functional that was trained on molecules, solids and surfaces, with spin. DFT starts from a learned potential's guess (PET-MAD or PET-OMat) where that lies near the starting structure, and from the starting structure too where the guess goes far. A few collinear magnetic orders are tried wherever a moment survives, and the relaxation keeps the starting symmetry unless such an order lowers it. All this is at 0 K, for perfectly ordered crystals, without zero-point energy, spin–orbit coupling or a Hubbard U. VASP gives the energies, forces and stresses, and our own optimiser moves the atoms and the cell, with the stress corrected for the finite cutoff."}, "values": {"volume_Å3_per_atom": 8.0, "density_g_per_cm3": 5.91, "formation_energy_eV_per_atom": -0.447, "band_gap_eV": 0.0, "magnetic_order": "none"}, "structure": {"cell": {"a": 2.941, "b": 2.922, "c": 13.031}, "sites": [["Cr", "2a", 0, 0, 0], ["Cr", "4j", 0.5, 0, 0.186], ["B", "4i", 0, 0, 0.4337], ["B", "4j", 0.5, 0, 0.3602]], "relaxed_in": "BEEF-vdW", "starting_structure": "a measured one from the Crystallography Open Database", "before_relaxation": {"space_group": "Immm", "cell": {"a": 2.952, "b": 2.986, "c": 13.02}, "sites": [["Cr", "2a", 0, 0, 0], ["Cr", "4j", 0.5, 0, 0.1861], ["B", "4i", 0, 0, 0.4351], ["B", "4j", 0.5, 0, 0.3607]]}}, "measured": ["Measured at an unlisted temperature: a = 2.952 Å, b = 2.986 Å and c = 13.020 Å (Acta Chemica Scandinavica, 1961; COD 1511725). The relaxed volume is 2.4% smaller. In the measured cell, the relaxed fractional coordinates put every atom within 0.02 Å of its measured place."], "notes_on_the_results": {"notes": ["Relaxed Cr₃B₄: space group Immm, 7 atoms in the primitive cell, 8.00 Å³ per atom, 5.91 g/cm³", "Neighbours: Cr1 has 12 B (8 at 2.25 and 4 at 2.33 Å) and 8 Cr (4 at 2.83, 2 at 2.92 and 2 at 2.94 Å). Cr2 has 7 B (2 at 2.14, 4 at 2.16 and 1 at 2.27 Å) and 10 Cr at 2.66 to 2.94 Å. B1 has 3 B (1 at 1.73 and 2 at 1.75 Å) and 6 Cr (2 at 2.14 and 4 at 2.25 Å). B2 has 2 B at 1.75 Å (114° apart) and 7 Cr (4 at 2.16, 1 at 2.27 and 2 at 2.33 Å).", "Formation energy: −0.447 eV per atom, from antiferromagnetic bcc Cr (space group Im-3m) and α-rhombohedral B (space group R-3m).", "Magnetism: no moments. No lower state came from starting with parallel or opposed spins. The first, coarse run had moments, which died in the relaxation.", "Band gap (BEEF-vdW): none, so it is a metal. The density of states at the Fermi level, averaged over about 0.1 eV, is 0.67 per eV per atom."]}, "run_times": {"this_calculation": ["VASP, BEEF-vdW single point, 21 runs: from 29 s (7 atoms, 480 k-points, light settings) to 9.1 min (14 atoms, 240 k-points, spin-polarised, light settings) on 16 vCPUs, summing to 57 min.", "The learned potential PET-OMat, finite-difference Hessian to precondition DFT's relaxation, 8 runs: from 8 s (7 atoms) to 12 s (14 atoms) on 4 vCPUs (AMD EPYC), summing to 83 s.", "VASP, BEEF-vdW relaxation, 8 runs: from 2.7 min (7 atoms, 800 k-points, 3 steps) to 28 min (14 atoms, 192 k-points, spin-polarised, 6 steps) on 16 vCPUs, summing to 86 min.", "VASP, BEEF-vdW single point with band energies (7 atoms, 800 k-points, bands at 327 k-points): 76 s on 16 vCPUs (AMD EPYC).", "Together these used 39 vCPU-hours."]}}